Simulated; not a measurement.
{"material": "amorphous Zr₀.₆Hf₀.₄O₂ on 4H-SiC", "family": "amorphous insulators on GaN and silicon carbide", "design": {"channel": "4H-SiC", "host": "Zr", "guest": "Hf", "share": 0.4, "nitrogen": 0}, "what": "one cell of amorphous Zr₀.₆Hf₀.₄O₂", "formula": "Hf13Zr20O66", "method": "Quenched from the melt with the learned potential PET-MAD, which also gave the vibrations, and relaxed with its cell in r²SCAN (our DFT code). The gap with vibrations is from one snapshot, so its difference from the gap at rest is noisy. A gap is at Γ. It passes over one filled level for every 20 anions, and up to as many empty ones that are spread over fewer than ten atoms. The optical permittivity is from r²SCAN in VASP.", "check_against_measurements": {"summary": "Barriers for holes were compared with 18 photoemission values from three groups, mostly of simple oxides on GaN. A change of insulator within one group's values was 0.63 eV off, against 1.03 eV for predicting no change, but among the metal oxides alone it was hardly better than predicting no change. Barriers for electrons failed the same check (1.6 eV off, no better than no change), and oxynitrides, the interface's own dipole and the other properties are unchecked.", "properties": {"barrier for holes": {"bar": "missed, with an error in a change of 0.63 eV, where 0.5 was allowed and predicting no change gives 1.03", "least_change_taken_as_resolved": "0.65 eV"}}, "failed": {"barrier for electrons": "an error in a change of 1.63 eV, against a bar of 0.50 and 1.60 for predicting no change"}}, "known_limit": "Against 12 measured cases on GaN and SiC, ten of this method's conduction edges were within about 0.8 eV, as often high as low. MgO's was about 3 eV too low, and that of an oxide of Al and Ti 1.5 eV too high. So a change in the barrier for electrons between insulators was no better than predicting none.", "caveats": ["By our own rule, a cell is partly crystallised if its cations' strongest Bragg peak is over half a perfect crystal's. Glassy ones have 0.15 to 0.4 of it, and some lie between.", "The hybrid's gaps of these glasses can miss those of real films by about 2 eV either way. Silica's is 9.9 eV against a measured 8.9 (Afanas'ev and Stesmans, 2000), and MgO's barriers on GaN are 2.3 eV for holes and 0.1 for electrons, against a measured 1.2 and 2.8 (Supardan and colleagues, 2019)."], "quench_ps": 13.8, "partly_crystallised": false, "density_g_cm3": 6.915, "optical_permittivity_zz": 4.548, "gap_ev": {"r2scan": 4.239, "hse06": 5.331, "dielectric_dependent_pbe0": 5.812, "dielectric_dependent_pbe0_with_vibrations": 5.534}, "cations": {"Hf": {"anions_around": 6.846, "median_bond_angstrom": 2.122}, "Zr": {"anions_around": 6.6, "median_bond_angstrom": 2.137}}, "largest_force_left_ev_angstrom": 0.038, "structure_from_learned_potential": {"lattice_angstrom": [[10.775, 0.0, 0.0], [0.0, 10.775, 0.0], [0.0, 0.0, 10.775]], "sites_fractional": [["O", 0.0583, 0.0088, 0.8294], ["O", 0.2771, 0.4945, 0.1441], ["O", 0.7949, 0.9951, 0.2865], ["Hf", 0.751, 0.5953, 0.1256], ["Hf", 0.7117, 0.8311, 0.3392], ["O", 0.8834, 0.1814, 0.8207], ["Zr", 0.2067, 0.026, 0.7038], ["Hf", 0.4395, 0.0437, 0.422], ["O", 0.4308, 0.4103, 0.3229], ["O", 0.4455, 0.3168, 0.1023], ["Zr", 0.1075, 0.4797, 0.5115], ["O", 0.7642, 0.4567, 0.2767], ["O", 0.7223, 0.3856, 0.8633], ["Hf", 0.8989, 0.0192, 0.13], ["O", 0.6596, 0.7846, 0.5323], ["O", 0.2332, 0.5351, 0.922], ["O", 0.021, 0.6587, 0.9555], ["Zr", 0.2868, 0.7915, 0.5158], ["O", 0.8977, 0.86, 0.036], ["O", 0.0402, 0.3778, 0.8782], ["Hf", 0.0867, 0.699, 0.7845], ["Zr", 0.001, 0.7155, 0.3438], ["O", 0.6074, 0.6597, 0.3256], ["O", 0.7224, 0.2651, 0.136], ["O", 0.2475, 0.3695, 0.6099], ["O", 0.5221, 0.8996, 0.3264], ["O", 0.8316, 0.2402, 0.3931], ["O", 0.9548, 0.8157, 0.7148], ["Zr", 0.0957, 0.5072, 0.055], ["O", 0.9243, 0.1956, 0.0563], ["Zr", 0.69, 0.8453, 0.9629], ["O", 0.446, 0.7394, 0.6148], ["Hf", 0.8162, 0.437, 0.47], ["O", 0.7398, 0.3246, 0.6375], ["Hf", 0.8861, 0.4017, 0.7638], ["Zr", 0.4106, 0.5029, 0.0182], ["Zr", 0.5547, 0.8891, 0.6652], ["O", 0.3725, 0.9745, 0.5992], ["O", 0.4689, 0.997, 0.0509], ["Zr", 0.828, 0.7128, 0.6183], ["O", 0.5611, 0.2021, 0.8793], ["O", 0.0864, 0.6562, 0.1833], ["Zr", 0.4602, 0.7487, 0.2303], ["Zr", 0.9014, 0.0055, 0.7227], ["Hf", 0.4054, 0.1599, 0.9911], ["Zr", 0.0741, 0.1748, 0.9263], ["O", 0.1947, 0.8246, 0.6745], ["O", 0.1973, 0.802, 0.9119], ["O", 0.1629, 0.2028, 0.7489], ["O", 0.5011, 0.2342, 0.611], ["O", 0.3182, 0.0304, 0.8642], ["O", 0.2939, 0.1425, 0.1604], ["O", 0.5227, 0.8456, 0.8521], ["O", 0.5602, 0.1745, 0.3478], ["O", 0.2191, 0.4031, 0.3894], ["O", 0.7103, 0.5621, 0.5828], ["Zr", 0.597, 0.3553, 0.2499], ["Hf", 0.2787, 0.3247, 0.229], ["O", 0.88, 0.8458, 0.4567], ["O", 0.5913, 0.0222, 0.5369], ["Zr", 0.6733, 0.1952, 0.5046], ["O", 0.034, 0.8863, 0.26], ["O", 0.982, 0.4395, 0.3593], ["O", 0.0273, 0.1237, 0.2864], ["O", 0.245, 0.2643, 0.9529], ["O", 0.1469, 0.5508, 0.6944], ["O", 0.385, 0.6794, 0.3879], ["O", 0.9632, 0.3821, 0.594], ["O", 0.7369, 0.672, 0.9557], ["O", 0.1472, 0.6729, 0.4602], ["O", 0.6432, 0.7988, 0.1443], ["O", 0.902, 0.5852, 0.7456], ["O", 0.0977, 0.3411, 0.1564], ["O", 0.4242, 0.6962, 0.0463], ["O", 0.0476, 0.0246, 0.5783], ["O", 0.5832, 0.5108, 0.1155], ["O", 0.4196, 0.4143, 0.845], ["Hf", 0.2238, 0.3905, 0.794], ["Zr", 0.7387, 0.2136, 0.9597], ["O", 0.9203, 0.6102, 0.4922], ["O", 0.7337, 0.9002, 0.7533], ["O", 0.8159, 0.0803, 0.5726], ["O", 0.2756, 0.932, 0.385], ["Zr", 0.5437, 0.6159, 0.5029], ["O", 0.3171, 0.1845, 0.4025], ["Zr", 0.5685, 0.3558, 0.7401], ["Hf", 0.1876, 0.0154, 0.2365], ["Zr", 0.9311, 0.0433, 0.4288], ["Hf", 0.3669, 0.8684, 0.9645], ["O", 0.4745, 0.4752, 0.6064], ["O", 0.8339, 0.7075, 0.2564], ["O", 0.2695, 0.8647, 0.1413], ["O", 0.9003, 0.4766, 0.0895], ["Hf", 0.386, 0.3416, 0.4928], ["O", 0.0867, 0.0188, 0.0662], ["O", 0.7468, 0.03, 0.0055], ["Zr", 0.0804, 0.806, 0.062], ["Zr", 0.9137, 0.328, 0.219], ["O", 0.6298, 0.3809, 0.4394]]}, "structure_after_r2scan": {"lattice_angstrom": [[10.777, 0.214, -0.292], [0.214, 10.659, 0.22], [-0.292, 0.22, 10.89]], "sites_fractional": [["O", 0.0564, 0.0109, 0.8155], ["O", 0.2725, 0.4913, 0.1299], ["O", 0.7973, 0.993, 0.2812], ["Hf", 0.744, 0.5997, 0.1261], ["Hf", 0.7122, 0.8337, 0.3333], ["O", 0.8757, 0.181, 0.8318], ["Zr", 0.1974, 0.0305, 0.6949], ["Hf", 0.4407, 0.0467, 0.4219], ["O", 0.4354, 0.4121, 0.3157], ["O", 0.4466, 0.3128, 0.1043], ["Zr", 0.1107, 0.4727, 0.5077], ["O", 0.7697, 0.4521, 0.2787], ["O", 0.7161, 0.3955, 0.861], ["Hf", 0.8998, 0.0239, 0.1323], ["O", 0.6691, 0.7839, 0.5433], ["O", 0.2168, 0.5421, 0.9089], ["O", 0.0125, 0.6653, 0.9515], ["Zr", 0.2852, 0.7911, 0.5197], ["O", 0.9017, 0.8826, 0.015], ["O", 0.0337, 0.3777, 0.8786], ["Hf", 0.0921, 0.6914, 0.7863], ["Zr", 0.0063, 0.7163, 0.3326], ["O", 0.6122, 0.6603, 0.3331], ["O", 0.7308, 0.2617, 0.1468], ["O", 0.257, 0.3648, 0.6089], ["O", 0.5256, 0.907, 0.3277], ["O", 0.8314, 0.2243, 0.4111], ["O", 0.9444, 0.8198, 0.7132], ["Zr", 0.0876, 0.5044, 0.0465], ["O", 0.9255, 0.2009, 0.0546], ["Zr", 0.6588, 0.8687, 0.9742], ["O", 0.4514, 0.7352, 0.6146], ["Hf", 0.8231, 0.4235, 0.4666], ["O", 0.7359, 0.3112, 0.6492], ["Hf", 0.8784, 0.4035, 0.7595], ["Zr", 0.4077, 0.5035, 0.0159], ["Zr", 0.5469, 0.8853, 0.6722], ["O", 0.3706, 0.9734, 0.6014], ["O", 0.4824, 0.9808, 0.0432], ["Zr", 0.8459, 0.7042, 0.5989], ["O", 0.5556, 0.2082, 0.8888], ["O", 0.0819, 0.6499, 0.1788], ["Zr", 0.4509, 0.7608, 0.2336], ["Zr", 0.8749, 0.9951, 0.7589], ["Hf", 0.4067, 0.1567, 0.9963], ["Zr", 0.073, 0.1724, 0.9191], ["O", 0.194, 0.8194, 0.6753], ["O", 0.1899, 0.8035, 0.9125], ["O", 0.1539, 0.2085, 0.7464], ["O", 0.5031, 0.2337, 0.6128], ["O", 0.3104, 0.0366, 0.87], ["O", 0.3068, 0.1336, 0.1671], ["O", 0.501, 0.8365, 0.8503], ["O", 0.5633, 0.174, 0.355], ["O", 0.2287, 0.4229, 0.3837], ["O", 0.7308, 0.551, 0.5813], ["Zr", 0.6017, 0.3516, 0.2532], ["Hf", 0.2844, 0.3241, 0.23], ["O", 0.8905, 0.84, 0.4493], ["O", 0.5904, 0.0188, 0.5446], ["Zr", 0.675, 0.1886, 0.5195], ["O", 0.0369, 0.8841, 0.2415], ["O", 0.9898, 0.4023, 0.3699], ["O", 0.0176, 0.1194, 0.2782], ["O", 0.2448, 0.264, 0.9529], ["O", 0.1472, 0.5494, 0.6839], ["O", 0.3898, 0.6858, 0.3909], ["O", 0.9643, 0.3787, 0.6034], ["O", 0.7242, 0.6939, 0.9669], ["O", 0.1515, 0.6733, 0.4576], ["O", 0.6338, 0.7991, 0.1545], ["O", 0.9159, 0.5861, 0.7424], ["O", 0.1012, 0.3381, 0.1598], ["O", 0.4204, 0.693, 0.0527], ["O", 0.0886, 0.0339, 0.5366], ["O", 0.5843, 0.5041, 0.1119], ["O", 0.4121, 0.4218, 0.8412], ["Hf", 0.221, 0.39, 0.7891], ["Zr", 0.739, 0.2261, 0.9687], ["O", 0.9307, 0.5965, 0.4741], ["O", 0.7052, 0.925, 0.7866], ["O", 0.8277, 0.0592, 0.5896], ["O", 0.2829, 0.9321, 0.381], ["Zr", 0.5568, 0.6202, 0.5046], ["O", 0.321, 0.197, 0.398], ["Zr", 0.5622, 0.3539, 0.7434], ["Hf", 0.1871, 0.0158, 0.2316], ["Zr", 0.9322, 0.0449, 0.4345], ["Hf", 0.3571, 0.8662, 0.961], ["O", 0.4819, 0.4785, 0.6026], ["O", 0.8348, 0.7101, 0.2499], ["O", 0.2767, 0.8639, 0.1436], ["O", 0.8966, 0.4788, 0.0904], ["Hf", 0.3912, 0.3525, 0.489], ["O", 0.0918, 0.0239, 0.0591], ["O", 0.7332, 0.0424, 0.0206], ["Zr", 0.0753, 0.8068, 0.0554], ["Zr", 0.9191, 0.323, 0.2179], ["O", 0.6347, 0.3782, 0.441]]}, "run_times": ["r²SCAN and HSE06 on the channel's crystal in our DFT code (8 atoms): 8 s on 16 vCPUs (Intel Xeon).", "melt, quench and vibrations of the glass with PET-MAD, 6 runs (99 atoms): 1,718 to 1,877 s each on 4 vCPUs (AMD EPYC).", "r²SCAN relaxation of the glass in our DFT code, 6 runs (99 atoms): 141 to 843 s each on 16 vCPUs (AMD EPYC, Intel Xeon).", "levels of the glass in our DFT code, once with HSE06 and twice with dielectric-dependent PBE0, 6 runs (99 atoms): 269 to 452 s each on 16 vCPUs (AMD EPYC).", "melt and quench of the insulator on the channel with PET-MAD, 10 runs (270 atoms): 1,110 to 1,715 s each on 16 vCPUs (AMD EPYC).", "r²SCAN relaxation of the stack in our DFT code, 10 runs (366 atoms): 184 to 446 s each on 16 vCPUs (AMD EPYC)."]}